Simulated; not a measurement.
{"material": "amorphous Al₇₀Si₃₀ oxynitride with 39% N", "family": "silicate glasses and oxynitrides", "design": {"base": "Al", "second": "Si", "second_percent": 30, "third": null, "third_percent": 0, "fourth": null, "fourth_percent": 0, "nitrogen": 39}, "nominal_atomic_percent": {"Al": 29.4, "N": 22.62, "O": 35.38, "Si": 12.6}, "method": "One cell of this glass, which learned potentials quenched from the melt and DFT then relaxed. One cell's values scatter about the glass's. Springs kept the hot anions from pairing. So fast a quench leaves more disorder than a real glass has, and the composition may really crystallise or unmix. VASP then calculated the cells in r²SCAN+rVV10 at one k-point, without spin. A cell counts as relaxed if no force is over 0.15 eV/Å. A learned potential proposes how the ions follow a strain or a field, and directions in which it slides are pinned. That can leave one cell's modulus a fifth too high. The moduli are Voigt's averages, an upper bound. Neighbours are counted within 1.32 times the cation's usual distance to its three nearest anions, and their means are over the cations. The mean bond length averages each kind of bond's median. The formation energy is from the elements' crystals and molecules, whose runs had their own cutoff and k-meshes, with no correction. The electrons' responses are plain r²SCAN's. The spectrum is of independent electrons on a finer mesh, with the empty bands raised by HSE06's shift. Tauc's line is fitted where α is 30,000 to 200,000 per cm, and no gap is given where it ends well below the cells' lowest transitions. The index is at 633 nm, from ε∞ in a finite field, with that spectrum's dispersion.", "check_against_measurements": {"summary": "Against measurements on dense films and bulk glasses of oxides and oxynitrides, this method's mean error, and its root-mean-square error in a change, were: density 1% low and 5% (45 cases); Young's modulus 18% low and 21% (29 cases); index 1% high and 3% (34 cases); dielectric constant κ 3% low and 37% (76 cases); Tauc gap 13% low and 23% (31 cases, and 1 with no value). Over amorphous materials of all sorts, they were 1% high and 2% for 50 bond lengths, and 1% high and 13% for 53 coordination numbers. No formation energy or thermal conductivity was compared.", "properties": {"density": {"bar": "met", "least_change_taken_as_resolved": "12%"}, "Young's modulus": {"bar": "missed, with an error in a change of 21% (23% among films), against a bar of 11% and 64% for predicting no change", "least_change_taken_as_resolved": "26%"}, "refractive index": {"bar": "missed, with an error in a change of 4.1% among films, against a bar of 3.5% and 19% for predicting no change", "least_change_taken_as_resolved": "7%"}, "dielectric constant κ": {"bar": "missed, with an error in a change of 37% (45% among films), against a bar of 15% and 90% for predicting no change", "least_change_taken_as_resolved": "57%"}, "Tauc gap": {"bar": "missed, with an error in a change of 23%, against a bar of 9% and 39% for predicting no change", "least_change_taken_as_resolved": "26%"}, "mean bond length": {"bar": "missed, with an error in a change of 2.7% among films, against a bar of 2% and 22% for predicting no change", "least_change_taken_as_resolved": "4%"}, "mean coordination number": {"bar": "missed, with an error in a change of 13% (15% among films), against a bar of 10% and 69% for predicting no change", "least_change_taken_as_resolved": "17%"}}}, "atoms_in_the_cell": {"Al": 30, "N": 22, "O": 36, "Si": 12}, "density_g_per_cm3": 3.012, "youngs_modulus_gpa": 177.795, "mean_coordination": 4.262, "mean_bond_length_angstrom": 1.806, "formation_energy_ev_per_atom": -2.359, "static_dielectric_constant": 8.32, "refractive_index": 1.797, "tauc_gap_ev": 4.795, "bulk_modulus_gpa": 121.457, "shear_modulus_gpa": 70.777, "electronic_dielectric_constant": 3.159, "hse06_gap_between_levels_at_gamma_ev": 3.747, "failures": [], "structure_from_the_learned_potential": {"cubic_cell_side_angstrom": 10.394, "positions_angstrom": {"Al": [[3.119, 0.019, 5.594], [9.659, 2.625, 2.915], [2.689, 7.679, 3.815], [8.614, 8.981, 4.682], [10.247, 7.386, 2.31], [2.635, 4.119, 8.922], [4.75, 8.998, 7.99], [5.064, 5.688, 7.655], [6.043, 1.882, 1.349], [2.473, 5.835, 1.225], [3.898, 1.026, 9.417], [8.27, 10.218, 2.373], [1.187, 5.182, 3.998], [2.972, 2.354, 1.417], [9.535, 1.397, 5.22], [3.853, 5.488, 4.967], [10.227, 7.008, 6.802], [4.045, 7.008, 9.693], [0.997, 6.647, 9.626], [10.309, 4.288, 6.696], [6.618, 0.561, 7.358], [0.22, 3.59, 0.204], [0.367, 0.641, 0.861], [7.534, 7.977, 7.979], [3.617, 10.33, 3.101], [10.321, 9.683, 7.168], [7.625, 3.254, 5.734], [2.501, 7.686, 6.935], [1.99, 2.487, 4.134], [6.381, 8.782, 0.525]], "N": [[3.897, 8.814, 2.032], [0.489, 1.184, 4.033], [9.78, 9.016, 3.178], [4.426, 6.283, 1.071], [0.021, 5.574, 5.383], [1.372, 4.941, 10.203], [9.516, 10.141, 10.266], [2.893, 2.321, 8.728], [1.55, 6.552, 2.737], [7.325, 9.965, 3.908], [4.091, 7.233, 7.831], [9.327, 2.726, 6.523], [1.417, 9.838, 1.712], [8.076, 0.915, 8.371], [6.991, 0.053, 0.898], [2.293, 9.455, 4.219], [0.535, 0.951, 7.684], [2.372, 7.503, 0.056], [9.395, 8.278, 8.089], [4.332, 4.964, 9.286], [6.156, 3.902, 1.215], [3.089, 1.635, 3.005]], "O": [[7.096, 3.795, 7.435], [9.096, 6.306, 3.101], [7.926, 4.917, 9.789], [7.549, 2.252, 0.151], [7.743, 4.879, 5.017], [4.454, 1.698, 0.559], [0.883, 8.461, 6.358], [9.309, 5.431, 7.687], [2.683, 4.274, 4.448], [9.18, 3.795, 1.386], [2.671, 6.789, 5.381], [1.225, 2.216, 0.79], [6.836, 6.329, 7.89], [3.271, 9.429, 6.996], [4.889, 4.917, 6.153], [7.663, 8.175, 9.822], [3.378, 4.085, 1.307], [1.46, 3.715, 7.342], [8.451, 2.437, 4.195], [6.435, 7.801, 1.974], [2.926, 10.075, 9.962], [9.345, 1.202, 1.883], [1.272, 6.613, 7.895], [6.584, 1.53, 5.803], [2.514, 1.682, 5.933], [5.122, 0.448, 8.302], [10.056, 7.425, 0.346], [8.627, 7.406, 5.543], [4.392, 6.788, 3.696], [6.464, 9.122, 7.211], [4.693, 0.049, 4.655], [5.124, 8.489, 9.75], [9.157, 10.173, 5.899], [0.658, 3.634, 3.307], [9.793, 2.879, 9.237], [5.989, 1.701, 3.076]], "Si": [[8.053, 0.711, 10.083], [7.806, 5.002, 8.178], [0.87, 10.021, 3.372], [8.861, 5.952, 4.657], [7.709, 3.849, 0.58], [2.638, 9.045, 0.791], [6.204, 0.73, 4.33], [4.799, 4.684, 0.595], [9.48, 1.865, 8.013], [1.863, 2.046, 7.445], [9.276, 8.551, 9.786], [4.908, 7.399, 2.244]]}}, "structure_relaxed_by_dft": {"cubic_cell_side_angstrom": 10.383, "positions_angstrom": {"Al": [[3.12, 0.022, 5.592], [9.66, 2.612, 2.915], [2.707, 7.687, 3.781], [8.601, 8.972, 4.69], [10.224, 7.378, 2.31], [2.629, 4.113, 8.915], [4.754, 8.978, 7.971], [5.067, 5.668, 7.632], [6.033, 1.894, 1.353], [2.457, 5.828, 1.211], [3.9, 1.018, 9.409], [8.251, 10.205, 2.373], [1.194, 5.19, 3.998], [2.967, 2.351, 1.41], [9.52, 1.401, 5.209], [3.866, 5.483, 4.945], [10.23, 6.997, 6.797], [4.034, 6.993, 9.664], [0.981, 6.633, 9.603], [10.3, 4.281, 6.694], [6.609, 0.563, 7.355], [0.213, 3.587, 0.215], [0.36, 0.642, 0.857], [7.548, 7.959, 7.928], [3.596, 10.33, 3.096], [10.331, 9.672, 7.154], [7.608, 3.253, 5.731], [2.51, 7.671, 6.911], [1.995, 2.501, 4.124], [6.377, 8.766, 0.499]], "N": [[3.86, 8.775, 2.066], [0.48, 1.202, 4.008], [9.763, 9.012, 3.186], [4.402, 6.28, 1.065], [0.017, 5.573, 5.381], [1.364, 4.936, 10.191], [9.502, 10.129, 10.257], [2.906, 2.316, 8.714], [1.541, 6.559, 2.731], [7.312, 9.942, 3.914], [4.099, 7.217, 7.8], [9.319, 2.723, 6.52], [1.41, 9.829, 1.715], [8.06, 0.925, 8.374], [6.975, 0.052, 0.896], [2.282, 9.458, 4.221], [0.541, 0.946, 7.689], [2.355, 7.494, 0.042], [9.413, 8.264, 8.084], [4.329, 4.959, 9.265], [6.136, 3.903, 1.228], [3.106, 1.653, 3.007]], "O": [[7.092, 3.776, 7.445], [9.07, 6.304, 3.106], [7.91, 4.918, 9.793], [7.533, 2.257, 0.171], [7.722, 4.885, 5.034], [4.455, 1.705, 0.555], [0.892, 8.444, 6.337], [9.306, 5.421, 7.69], [2.679, 4.272, 4.449], [9.167, 3.789, 1.399], [2.678, 6.786, 5.35], [1.22, 2.212, 0.801], [6.836, 6.318, 7.879], [3.272, 9.42, 6.991], [4.903, 4.897, 6.127], [7.649, 8.178, 9.779], [3.358, 4.078, 1.287], [1.453, 3.713, 7.35], [8.441, 2.453, 4.194], [6.429, 7.788, 1.948], [2.928, 10.068, 9.974], [9.322, 1.197, 1.877], [1.289, 6.595, 7.875], [6.577, 1.527, 5.801], [2.508, 1.681, 5.924], [5.124, 0.435, 8.302], [10.037, 7.414, 0.351], [8.615, 7.399, 5.562], [4.413, 6.764, 3.691], [6.469, 9.112, 7.185], [4.686, 0.049, 4.649], [5.106, 8.474, 9.734], [9.162, 10.167, 5.896], [0.652, 3.65, 3.302], [9.773, 2.861, 9.25], [6.004, 1.703, 3.076]], "Si": [[8.046, 0.721, 10.083], [7.8, 4.992, 8.18], [0.861, 10.014, 3.375], [8.845, 5.947, 4.664], [7.692, 3.856, 0.603], [2.622, 9.023, 0.798], [6.196, 0.724, 4.328], [4.786, 4.68, 0.589], [9.471, 1.86, 8.012], [1.869, 2.039, 7.442], [9.264, 8.544, 9.774], [4.908, 7.38, 2.238]]}}, "run_times": ["melt and quench on the learned potential PET-MAD-S 1.6 (with VASP's single points, to correct its pressure), 6 runs (100 atoms): 4,675 to 6,762 s each on 4 vCPUs (AMD EPYC).", "r²SCAN+rVV10 relaxation in VASP, 6 runs (100 atoms): 251 to 375 s each on 16 vCPUs (AMD EPYC).", "r²SCAN response to a field in VASP, 4 runs (100 atoms): 393 to 906 s each on 16 vCPUs (AMD EPYC, Intel Xeon).", "r²SCAN+rVV10 force constants in VASP, 4 runs (100 atoms): 500 to 599 s each on 16 vCPUs (AMD EPYC).", "r²SCAN+rVV10 elastic constants in VASP, 6 runs (100 atoms): 386 to 773 s each on 16 vCPUs (AMD EPYC, Intel Xeon).", "HSE06 levels in VASP, 4 runs (100 atoms): 74 to 135 s each on 16 vCPUs (AMD EPYC, Intel Xeon).", "r²SCAN optical spectrum in VASP, 4 runs (100 atoms): 216 to 499 s each on 16 vCPUs (AMD EPYC, Intel Xeon)."]}